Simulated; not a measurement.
{"formula": "AgAu2AlTe4", "space_group": "I-42m", "property": "plasma frequency and Fermi velocity", "method": {"name": "r²SCAN+rVV10", "program": "The DFT code and BoltzTraP2 26.3.1", "known_error": "In our tests on 28 metals, its plasma frequencies missed the measured ones by 13% in the median and were mostly too high, most of all in the magnets Fe and FeSn, at 1.7 and 2.6 times the measured."}, "notes": ["BoltzTraP2 interpolated the bands from 288 irreducible k-points. The sums over the Fermi surface are at 300 K, without spin–orbit coupling. The plasma frequency is Drude's, unscreened. All electrons are taken to have one mean free path λ, which isn't calculated. Correlations that make electrons heavier are left out."], "values": {"plasma_frequency_eV": 3.29, "rms_fermi_velocity_1e5_m_per_s": 4.65, "resistivity_times_mean_free_path_1e-16_ohm_m2": 23.0, "lowest_plasma_frequency_eV": 3.07, "highest_plasma_frequency_eV": 3.4, "resistivity_times_mean_free_path_along_best_axis_1e-16_ohm_m2": 21.1, "resistivity_times_mean_free_path_along_worst_axis_1e-16_ohm_m2": 28.2}, "structure": {"cell": {"a": 6.174, "c": 12.52}, "sites": [["Ag", "2a", 0, 0, 0], ["Au", "4d", 0, 0.5, 0.25], ["Al", "2b", 0, 0, 0.5], ["Te", "8i", 0.2433, 0.2433, 0.376]], "relaxed_in": "r²SCAN+rVV10", "starting_structure": "a calculated one from the Alexandria database"}, "ground_state": {"method": "r²SCAN+rVV10", "program": "dft", "energy_above_hull_meV_per_atom": 117, "magnetic_order": "none"}, "notes_on_the_results": {"notes": ["The plasma frequency is 3.40 eV in the ab plane and 3.07 along c, with a root mean square of 3.29. On their own k-mesh, these sums have 0.57 states per eV and atom at the Fermi level.", "The resistivity times λ is 21.1 × 10⁻¹⁶ Ω m² in the ab plane and 28.2 along c, with a harmonic mean of 23.0."]}, "run_times": {"this_property": ["r²SCAN+rVV10 single point with band energies (8 atoms, 200 k-points, bands at 46 k-points): 24 s on 4 vCPUs (AMD EPYC).", "r²SCAN+rVV10 single point with band energies, 4 runs (8 atoms, 200 k-points): from 10 s (bands at 89 k-points) to 38 s (bands at 320 k-points) on 16 vCPUs (AMD EPYC), summing to 96 s.", "BoltzTraP2, band interpolation and Boltzmann transport, 3 runs (8 atoms, 3 bands): from 3 s (46 irreducible k-points) to 3 s (288 irreducible k-points) on 4 vCPUs (Intel Xeon), summing to 9 s.", "Together these used 28 vCPU-minutes."]}}